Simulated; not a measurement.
{"formula": "AgCu2TaS4", "space_group": "P-42m", "property": "elastic stiffness", "method": {"name": "r²SCAN, from the stresses under strains of about 1% with the atoms relaxed, at 0 K", "program": "dft", "known_error": "In our tests of r²SCAN on semiconductors and insulators without moments, the bulk modulus was typically 6% from the measured one (167 crystals), and the shear modulus 4%, mostly too high (57)."}, "notes": ["The constants are the independent ones, in Voigt's notation, with x along a and y in the plane of a and b.", "The first three moduli are a polycrystal's, as Hill's means of Reuss's and Voigt's bounds, and they give the sound speeds and the Debye temperature. The hydrostatic bulk modulus is a single crystal's, in the limit of zero pressure. The minimum conductivity is Cahill's estimate of what vibrations alone would carry in the same solid fully disordered, at high temperature, and isn't the crystal's.", "An elastically stable crystal can still have unstable vibrations.", "The values leave out spin–orbit coupling.", "The remaining notes are on the crystal's structure and ground state.", "r²SCAN puts Cu's and Ag's filled d levels too high, so such a compound's gap is typically 0.6 to 1.1 eV too narrow, and can close."], "values": {"bulk_modulus_GPa": 34.9, "shear_modulus_GPa": 19.6, "young_modulus_GPa": 49.6, "poisson_ratio": 0.26, "elastically_stable": true, "elastic_constants_GPa": {"C11": 86.6, "C12": 13.9, "C13": 11.8, "C33": 68.4, "C44": 11.4, "C66": 18.9}, "density_g_per_cm3": 4.93, "hydrostatic_bulk_modulus_GPa": 34.7, "bulk_modulus_bounds_GPa": [34.7, 35.2], "shear_modulus_bounds_GPa": [17.3, 21.9], "universal_anisotropy_index": 1.4, "bulk_over_shear_modulus": 1.78, "young_moduli_along_x_y_z_GPa": [82.9, 82.9, 65.6], "linear_compressibilities_along_x_y_z_per_TPa": [8.58, 8.58, 11.7], "longitudinal_sound_speed_km_per_s": 3.52, "transverse_sound_speed_km_per_s": 2.0, "mean_sound_speed_km_per_s": 2.22, "debye_temperature_K": 233, "minimum_lattice_thermal_conductivity_W_per_m_K": 0.52}, "structure": {"cell": {"a": 5.536, "c": 5.982}, "sites": [["Ag", "1a", 0, 0, 0], ["Cu", "2f", 0.5, 0, 0.5], ["Ta", "1c", 0, 0, 0.5], ["S", "4n", 0.2467, 0.2467, 0.287]], "relaxed_in": "r²SCAN", "starting_structure": "a calculated one, made by putting other elements into a structure from the Materials Project or the Crystallography Open Database and relaxing it with the learned potential PET-OMat"}, "ground_state": {"method": "r²SCAN", "program": "dft", "energy_above_hull_meV_per_atom": 0, "magnetic_order": "none"}, "run_times": {"this_property": ["r²SCAN relaxation in a fixed cell for the elastic constants (8 atoms, 96 k-points, 5 steps): 8 s on 16 vCPUs (AMD EPYC).", "r²SCAN relaxation in a fixed cell for the elastic constants, 4 runs (8 atoms, 96 k-points): from 8 s (1 step) to 33 s (5 steps) on 4 vCPUs (AMD EPYC), summing to 1.7 min.", "Together these used 8.9 vCPU-minutes."]}}